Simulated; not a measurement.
{"formula": "Ba2HI2Cl", "space_group": "P-4m2", "property": "spin–orbit splittings at the band edges", "method": {"name": "r²SCAN with spin–orbit coupling", "program": "dft", "known_error": "In our tests on 11 semiconductors with no atom heavier than tellurium, r²SCAN's split-off energies were typically 5% under the measured ones (in Carrier and Wei, arXiv:cond-mat/0403409), while its gaps are usually too narrow, and its spin splittings have had only one test against measurement (Sakano et al., arXiv:1205.3005)."}, "notes": ["The bands, and so the gap, were made self-consistent with spin–orbit coupling, with no atom moved.", "Coordinates of k are in the reciprocal axes of the conventional cell.", "The remaining notes are on the crystal's structure and ground state.", "The gap of a halide in r²SCAN+rVV10 is typically 25 to 35% too narrow, by our tests."], "values": {"r²SCAN_gap_without_the_coupling_eV": 3.46, "r²SCAN_gap_with_the_coupling_eV": 3.38, "valence_top_at": "near k = (0.04, 0.04, 0.5)", "conduction_bottom_at": "Z", "valence_spin_splitting_meV": 28, "valence_spin_splitting_coefficient_α_eV_Å": 0.18, "conduction_spin_splitting_meV": 0, "conduction_spin_splitting_coefficient_α_eV_Å": 0.06}, "structure": {"cell": {"a": 4.833, "c": 8.392}, "sites": [["Ba", "2g", 0, 0.5, 0.2082], ["H", "1a", 0, 0, 0], ["I", "2g", 0, 0.5, 0.643], ["Cl", "1b", 0.5, 0.5, 0]], "relaxed_in": "r²SCAN+rVV10", "starting_structure": "a calculated one from the Open Quantum Materials Database"}, "ground_state": {"method": "r²SCAN+rVV10", "program": "dft", "energy_above_hull_meV_per_atom": 59, "magnetic_order": "none"}, "notes_on_the_results": {"notes": ["Without the coupling, neither edge is a threefold level that lies clear of the other bands, so no split-off energy is given.", "Spins at the valence edge: the band's two branches lie 28 meV apart. The edge lies 0.077 Å⁻¹ from Z, where time reversal makes them meet, and 7.6 meV higher than the band there. Near Z they part by 2αk, with a linear coefficient α of 0.18 eV Å across [0 0 1] and next to nothing along it. The spins turn the opposite way to k as k goes round the point, in Dresselhaus's pattern. Their component along any one axis makes up at most 50% of their squared length, with each direction of k weighted by its splitting squared. Rashba's pattern makes up 0% of the spins' squared length, with the same weights.", "Spins at the conduction edge: the band's two branches lie within 1 meV of each other. Near Z they part by 2αk, with a linear coefficient α of 0.06 eV Å across [0 0 1] and next to nothing along it. The spins turn the opposite way to k as k goes round the point, in Dresselhaus's pattern. Their component along any one axis makes up at most 50% of their squared length, with each direction of k weighted by its splitting squared. Rashba's pattern makes up 0% of the spins' squared length, with the same weights."]}, "run_times": {"this_property": ["r²SCAN single point, 2 runs (6 atoms): 6 s (75 k-points) and 11 s (192 k-points) on 4 vCPUs (Intel Xeon).", "r²SCAN single point with band energies, 2 runs (6 atoms, 75 k-points): 11 s (bands at 28 k-points) and 16 s (bands at 59 k-points) on 4 vCPUs (Intel Xeon).", "r²SCAN+SOC single point with band energies (6 atoms, 75 k-points, with a search for the band edges over many further k-points): 7 s on 16 vCPUs (AMD EPYC).", "Together these used 4.8 vCPU-minutes."]}}